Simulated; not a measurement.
{"formula": "C18H16CoN14O2", "space_group": "P-1", "property": "refractive index and optical absorption", "method": {"name": "r²SCAN+rVV10 by independent particles, moved to HSE06's gap, without excitons, local fields, phonons or spin–orbit coupling", "program": "dft", "known_error": "We have no test on magnets, and in our tests on 54 other crystals with direct gaps over 1.2 eV, it missed the refractive index measured below the gap by 3% on average."}, "notes": ["The onsets share the error of HSE06's gap. In our tests on 44 magnetic insulators of 3d metals, HSE06 missed the measured gap, mostly an edge of absorption, by 0.7 eV on average, and was usually too wide.", "Coordinates of k are in the reciprocal axes of the conventional cell.", "The remaining notes are on the crystal's structure and ground state.", "Without a U, the gap in r²SCAN+rVV10 of a compound with moments on an open d shell can be several times too narrow.", "r²SCAN+rVV10 can choose the wrong magnetic order, or give one to a crystal that really has none."], "caution": "Some of these results are doubtful; see the notes after them.", "structure": {"cell": {"a": 5.679, "b": 7.476, "c": 11.624, "alpha": 90.5, "beta": 90.03, "gamma": 87.96}, "sites": [["Co", "1a", 0, 0, 0], ["C", "2i", 0.0116, 0.141, 0.7539], ["C", "2i", 0.0162, 0.6575, 0.664], ["C", "2i", 0.076, 0.2022, 0.5452], ["C", "2i", 0.1447, 0.7163, 0.4721], ["C", "2i", 0.1895, 0.6442, 0.5797], ["C", "2i", 0.1962, 0.2558, 0.3628], ["C", "2i", 0.2405, 0.6257, 0.9643], ["C", "2i", 0.339, 0.0343, 0.681], ["C", "2i", 0.4108, 0.4359, 0.8342], ["O", "2i", 0.2698, 0.1475, 0.0768], ["N", "2i", 0.1301, 0.058, 0.8353], ["N", "2i", 0.1366, 0.1286, 0.6541], ["N", "2i", 0.1975, 0.766, 1.0059], ["N", "2i", 0.2437, 0.1859, 0.4661], ["N", "2i", 0.2822, 0.4646, 0.9262], ["N", "2i", 0.3379, 0.9898, 0.7895], ["N", "2i", 0.4777, 0.6037, 0.247], ["H", "2i", 0.042, 0.6024, 0.749], ["H", "2i", 0.157, 0.7884, 0.2355], ["H", "2i", 0.2752, 0.7051, 0.4043], ["H", "2i", 0.3073, 0.2496, 0.0297], ["H", "2i", 0.3348, 0.2429, 0.2988], ["H", "2i", 0.3575, 0.577, 0.5979], ["H", "2i", 0.4161, 0.0981, 0.1111], ["H", "2i", 0.4744, 0.0016, 0.6182]], "relaxed_in": "r²SCAN+rVV10", "starting_structure": "a measured one from the Crystallography Open Database"}, "values": {"refractive_index_at_long_wavelengths": 1.73, "electronic_permittivity": 3.0, "refractive_index_at_589_nm": 1.76, "refractive_index_at_589_nm_by_polarisation": {"at 44° from b": 1.55, "at 51° from b": 1.82, "at 37° from c": 1.89}, "birefringence_at_long_wavelengths": 0.324, "birefringence_at_589_nm": 0.344, "abbe_number": 39, "onset_of_direct_absorption_at_1_per_μm_eV": 4.77, "onset_above_band_gap_eV": 0.92, "onset_of_direct_absorption_at_10_per_μm_eV": 5.14, "direct_absorption_at_589_nm_per_μm": 0, "efficiency_of_an_ideal_solar_cell_0.5_μm_thick_by_direct_absorption_percent": 0.0}, "ground_state": {"method": "r²SCAN+rVV10", "program": "dft", "energy_above_hull_meV_per_atom": 248, "magnetic_order": "ferromagnetic", "kind_of_order_is_decided_in_this_method": false}, "notes_on_the_results": {"notes": ["Every transition is moved up by 2.18 eV, which makes the least direct gap 3.96 eV, as in HSE06. The band gap in HSE06 is 3.85 eV, and without phonons nothing is absorbed between the two.", "The transition across r²SCAN+rVV10's least direct gap, at the zone-boundary point k = (0, 0, 0.5), is forbidden or nearly so: its Kane energy 2|p|²/m is under 0.01 eV. The first transition at that point whose mean Kane energy is 1 eV or more lies 2.55 eV higher.", "Direct absorption that is under 1 per μm, but can still matter in a thick piece, begins at the least direct gap of 3.96 eV.", "Some polarisation reaches 1 per μm at 4.48 eV, and at 6.11 eV all of them do, a spread of 1.63 eV. The first polarisation lies at 38° from c and the last at 34° from a, 89° apart. In between, the strongest absorption falls back to 0.45 per μm, at 5.02 eV.", "Up to 11 eV, the mean ε₂, smoothed by 0.1 eV, has peaks of 0.36 at 5.2 eV, 3.2 at 6.8 eV, 3.8 at 8.5 eV and 2.9 at 9.3 eV.", "The shift exceeds the gap that it corrects, so the strength of the absorption near the edge is uncertain. Where that absorption is strong, the index is uncertain too, even at long wavelengths. In a magnet one shift for all transitions is crude, and those within an ion's own shell, which colour many such crystals, are missing.", "The remaining notes are on the crystal's structure and ground state.", "Its volume ends 6% smaller than in the measured structure from which it began. The calculation leaves out thermal and zero-point expansion.", "The magnetic order is undecided, since the lowest states are too close to rank with confidence."]}, "run_times": {"this_property": ["HSE06 single point with band energies (51 atoms, 18 k-points, bands at 8 k-points, spin-polarised): 2.0 min on 16 vCPUs (AMD EPYC).", "r²SCAN+rVV10 single point with independent-particle optics (51 atoms, 96 k-points, 221 bands, k·p interpolation between the k-points, spin-polarised): 2.9 min on 16 vCPUs (AMD EPYC).", "r²SCAN+rVV10 single point with independent-particle optics (51 atoms, 96 k-points, 1 k-point for the optics, 71 empty bands, spin-polarised): 2.9 min on 16 vCPUs (AMD EPYC).", "Together these used 2.1 vCPU-hours."]}}